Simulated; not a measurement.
{"formula": "La2Au4Zn3Sn", "space_group": "P-4m2", "property": "orbital make-up of the electronic states", "method": {"name": "r²SCAN, with Löwdin's projections of the states", "program": "our DFT code", "known_error": "In our tests on 61 crystals, our DFT code and VASP agreed within 0.05 eV on a centre and 1 point on a share nine times in ten, but another choice of orbitals often changes a share by 10 to 60% of itself, and typically moves a centre by 0.1 eV, or by 0.3 for an early metal's d and 0.7 for a metal's p."}, "notes": ["Our DFT code projects the states on free atoms' orbitals, made orthogonal by Löwdin's method, and our own script averages over energy, so counts and shares are approximate.", "A shell's centre is the mean energy of the middle 80% of its filled states, over all its element's atoms, and its marks are the means around their 10% and 90% points. Its count includes its share of the bonds, so a formally empty shell has one too.", "In our tests against measurement (in arXiv:1505.05245 and arXiv:2007.11150), r²SCAN put the d states of Zn and Cd 1.6 to 3.2 eV too high.", "Energies are from the Fermi level, and states are counted down to −12 eV, or −17 for La 5d, Zn 3d, Sn 5s and Sn 5p. A shell may have gaps between its marks, so its centre is a mean and needn't be a level. Weight in a distant band can pull a mark far out, and the centre too.", "Densities of states are of both spins, and are converged to about 5%, except beside narrow peaks and in dips. Those at the Fermi level are averaged over about 0.1 eV, so beside a steep edge they take in its tail.", "The d shell of La is wide enough to take in part of the neighbours' states, so its weight in the filled states and at the Fermi level can be too high.", "The f shell of La is empty in the free atom, so its count is mixed in from other states, and its weight in the filled states and at the Fermi level depends much on the projection.", "These states are calculated without spin–orbit coupling, which would split Au 5d and Sn 5p."], "caution": "Some of these results are doubtful; see the notes after them.", "structure": {"cell": {"a": 4.488, "c": 10.679}, "sites": [["La", "2g", 0, 0.5, 0.2419], ["Au", "1a", 0, 0, 0], ["Au", "1b", 0.5, 0.5, 0], ["Au", "2g", 0, 0.5, 0.6437], ["Zn", "1c", 0.5, 0.5, 0.5], ["Zn", "2g", 0, 0.5, 0.8784], ["Sn", "1d", 0, 0, 0.5]], "relaxed_in": "r²SCAN", "starting_structure": "a calculated one from the Alexandria database"}, "values": {"filled_shells": {"La 5d": {"electrons_per_atom": 2.3, "centre_eV": -2.45, "lower_mark_eV": -6.5, "upper_mark_eV": -0.2}, "La 4f": {"electrons_per_atom": 0.2, "centre_eV": -1.86, "lower_mark_eV": -5.5, "upper_mark_eV": -0.2}, "Au 5d": {"electrons_per_atom": 9.7, "centre_eV": -4.97, "lower_mark_eV": -6.5, "upper_mark_eV": -3.8}, "Zn 3d": {"electrons_per_atom": 10.0, "centre_eV": -7.48, "lower_mark_eV": -7.7, "upper_mark_eV": -6.5}, "Sn 5s": {"electrons_per_atom": 1.5, "centre_eV": -7.77, "lower_mark_eV": -9.8, "upper_mark_eV": -2.7}, "Sn 5p": {"electrons_per_atom": 3.3, "centre_eV": -3.17, "lower_mark_eV": -6.7, "upper_mark_eV": -0.6}}, "states_at_the_fermi_level_per_eV_per_atom": 0.52, "mean_states_per_eV_per_atom_in_ranges_from_the_fermi_level": {"−1.5 to 0 eV": 0.44, "−0.3 to 0 eV": 0.55, "0 to 0.3 eV": 0.55, "0 to 1.5 eV": 0.52}, "shares_at_the_fermi_level_percent": {"La 5d": 43, "Sn 5p": 6, "Au 5d": 5, "La 4f": 4, "the rest": 40}, "states_at_the_fermi_level_per_eV_per_atom_of_its_element": {"La 5d": 1.13, "La 4f": 0.11, "Au 5d": 0.07, "Zn 3d": 0.008, "Sn 5s": 0.025, "Sn 5p": 0.33}}, "ground_state": {"method": "r²SCAN", "program": "our DFT code", "energy_above_hull_meV_per_atom": 40, "magnetic_order": "none"}, "notes_on_the_results": {"notes": ["Within 1.5 eV of the Fermi level the density of states, per eV and atom and averaged over about 0.1 eV, is highest (0.68) at +0.35 eV. Within 1.5 eV of the Fermi level it is lowest (0.34) at −1.40 eV.", "The rest of the states lies in shells that aren't named, such as most elements' outer s, or in no orbital, as between the atoms. At the Fermi level it is so large that the named shells are a poor description. Most metals' empty p shells aren't projected on, so their neighbours' counts and shares take in part of that weight."]}, "run_times": {"this_property": ["Our DFT code, r²SCAN single point with density of states (10 atoms, 256 k-points, 1,350-point k-mesh for the density of states): 37 s on 16 vCPUs (AMD EPYC)."]}}